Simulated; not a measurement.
{"about": "The threshold displacement energy is the least kinetic energy that one atom of a crystal has to be given for a defect to be left behind. It decides which ions and electrons damage the crystal in plasma etching, ion implantation and electron microscopy, and it depends strongly on the direction of the kick.", "case": "Se, bonded to 3 W, in WSe2 (2H structure), kicked in one direction (about 3° off [0 0 0 1], 47° from pointing at a bonded neighbour)", "series": ["Displacing Se, bonded to 3 W, in WSe2 (2H structure), as the kick's direction (indexed in hexagonal axes) changes", "Displacing an atom X, bonded to 3 A, in crystals AX2 of the 2H structure, with the kick's direction fixed (about 3° off [0 0 0 1], 47° from pointing at a bonded neighbour), as the crystal changes"], "method": "Born–Oppenheimer molecular dynamics in r²SCAN, in VASP (plane waves to 300 eV, the PAW files W_sv, Se, the Γ point alone, no spin, and Gaussian smearing of 0.1 eV), in a cell of 150 atoms at the lattice constants of r²SCAN+rVV10. One atom of the relaxed crystal is given the kick, and our own velocity Verlet integrator moves the atoms on VASP's forces. Friction on the half of the atoms that lie farthest from the kick stands in for the rest of the crystal. A trajectory ends once every atom is back on a site of its own element, though not necessarily its first one, or once the damage has stopped changing. What is left is then relaxed, and counts as damage if an atom is still out of place and the cell lies over 0.5 eV above the perfect one. The kick is raised in strides of 20%, or more while no atom gets far, and the first stride that leaves damage is halved. Where an atom first went over 1.8 bonds and came back, at under two thirds of the threshold, the kicks 9.5% on either side are tried too. This is the bulk crystal, in which the next layer stops an atom that would leave a monolayer.", "limits": "The nuclei are classical and start at rest, with no thermal or zero-point motion, which would blur the threshold. The electrons stay in their lowest state without spin, so excited states and doping play no part. The cell as a whole is neutral, though a vacancy and an interstitial in it can take opposite charges. Damage counts as lasting if it's still there at the end, however small the barrier to its healing, so much of it may not survive at room temperature. A stronger kick doesn't always leave more damage, and a narrow window of damage can be missed between the kicks that were tried, or below them.", "tests_of_the_method": "The cell's size, the friction and the rules for ending a trajectory were tested without DFT, on 180 thresholds in eight classical models of Si, diamond, SiC, GaN, CdTe, quartz and MgO, against longer runs in cells of about 4,000 atoms with no friction, and with the damage relaxed in both. Of the thresholds for any damage, 60% were the same and 86% within 20%, but 8% differed by over a factor of 1.5, and those for a vacancy and an interstitial did about as well. In the same models a search in steps of 9.5% found a lower window of damage in a tenth of the cases, a median 30% lower. The PAW files' errors at short range are from two free atoms' energy in r²SCAN, in VASP at 400 eV, less that with all electrons, in PySCF. Of 24 relaxed vacancy–interstitial pairs that were drawn at random (in Al2O3, AlN, GaAs, Ge, MgO, Si3N4, SiC, SiGe, SiO2), and run for 0.5 ps at about 250 K, 24 lasted. ", "lab_check": "In crystals of this sort these thresholds haven't been checked against measurements. In oxides, the same method's least thresholds for O came out 60% and 72% under two measured ones.", "crystal_in_r²SCAN": {"name": "WSe2 (2H structure)", "axes_in_which_directions_are_indexed_Å": {"a": [3.305, 0.0, 0.0], "b": [-1.653, 2.863, 0.0], "c": [0.0, 0.0, 13.18]}, "volume_per_atom_Å³": 20.78, "masses_Da": {"W": 183.84, "Se": 78.97}, "shortest_distance_between_the_supercell's_images_Å": 15.8, "the_struck_atom's_bonds_Å": {"W": [2.53, 2.53, 2.53]}, "note": "The cell, and so its axes and volume, are r²SCAN+rVV10's.", "the_struck_atom's_Bader_charge": -0.55, "mean_Bader_charges": {"W": 1.09, "Se": -0.55}}, "direction": {"name": "about 3° off [0 0 0 1], 47° from pointing at a bonded neighbour", "unit_vector": [0.035, -0.037, 0.999], "atoms_near_its_line": [{"element": "W", "ahead_Å": 1.59, "aside_Å": 1.97}, {"element": "W", "ahead_Å": 1.64, "aside_Å": 1.93}, {"element": "W", "ahead_Å": 1.76, "aside_Å": 1.82}, {"element": "Se", "ahead_Å": 3.33, "aside_Å": 0.17}]}, "threshold_displacement_energy_in_r²SCAN": {"for_any_lasting_damage": {"eV": 41.0, "between_eV": [39.1, 42.8]}, "for_a_vacancy_and_an_interstitial": {"eV": 41.0, "between_eV": [39.1, 42.8]}, "about": "Each is the middle of the two kicks that it lies between. The second needs an empty site: one that is left over when as many sites as possible are each given an atom of their own, within 0.8 of their shortest bond, or 0.65 for an atom of another element that has a nearer site. The second is usually sought up to three times the first, or 153 eV. The first also counts switched bonds and swapped atoms, if they cost over 0.5 eV. Either counts damage among any of the crystal's elements, and not only the struck one."}, "kicks_tried_in_r²SCAN": [{"kick_eV": 6.91, "outcome": "no damage: the crystal healed", "farthest_move_of_the_struck_atom_Å": 0.84, "most_kinetic_energy_of_another_atom_eV": 1.1, "fs": 50, "steps": 13, "drift_in_energy_as_percent_of_the_kick": -0.5}, {"kick_eV": 11.9, "outcome": "no damage: the crystal healed", "farthest_move_of_the_struck_atom_Å": 1.1, "most_kinetic_energy_of_another_atom_eV": 1.8, "fs": 107, "steps": 25, "drift_in_energy_as_percent_of_the_kick": 0.1}, {"kick_eV": 20.6, "outcome": "no damage: the crystal healed", "farthest_move_of_the_struck_atom_Å": 2.2, "most_kinetic_energy_of_another_atom_eV": 3.4, "fs": 391, "steps": 74, "drift_in_energy_as_percent_of_the_kick": 0.4}, {"kick_eV": 24.8, "outcome": "no damage: the crystal healed", "farthest_move_of_the_struck_atom_Å": 2.28, "most_kinetic_energy_of_another_atom_eV": 5.6, "fs": 381, "steps": 74, "drift_in_energy_as_percent_of_the_kick": -0.7}, {"kick_eV": 29.7, "outcome": "no damage: the crystal healed", "farthest_move_of_the_struck_atom_Å": 2.14, "most_kinetic_energy_of_another_atom_eV": 9.7, "fs": 451, "steps": 102, "drift_in_energy_as_percent_of_the_kick": -0.3}, {"kick_eV": 35.7, "outcome": "no damage: the crystal healed", "farthest_move_of_the_struck_atom_Å": 2.35, "most_kinetic_energy_of_another_atom_eV": 15.4, "fs": 382, "steps": 94, "drift_in_energy_as_percent_of_the_kick": -0.5}, {"kick_eV": 39.1, "outcome": "no damage: the crystal healed", "farthest_move_of_the_struck_atom_Å": 2.51, "most_kinetic_energy_of_another_atom_eV": 18.8, "fs": 758, "steps": 166, "drift_in_energy_as_percent_of_the_kick": -1.1}, {"kick_eV": 42.8, "outcome": "damage (empty sites: 1 W; atoms between sites or sharing one: 1 W)", "farthest_move_of_the_struck_atom_Å": 2.65, "most_kinetic_energy_of_another_atom_eV": 22.7, "stored_energy_eV": 8.15, "fs": 1819, "steps": 331, "drift_in_energy_as_percent_of_the_kick": -2.0}], "course_of_the_weakest_damaging_kick_in_r²SCAN": {"kick_eV": 42.8, "columns": ["fs", "the struck atom's distance from its site, Å", "its kinetic energy, eV", "the cell's potential energy, eV"], "rows": [[5.55, 0.56, 39.68, 3.09], [9.05, 0.89, 34.36, 8.29], [12.86, 1.23, 27.21, 14.8], [18.88, 1.66, 15.7, 22.64], [27.62, 2.01, 1.76, 17.97], [41.89, 2.19, 0.48, 9.94], [62.37, 2.4, 0.33, 21.53], [92.64, 2.6, 0.08, 23.82], [138.68, 2.63, 0.08, 29.71], [209.48, 2.21, 0.96, 28.07], [311.07, 1.35, 0.24, 25.59], [462.72, 0.93, 0.72, 23.3], [697.29, 0.56, 0.45, 23.49], [1044.54, 0.23, 0.89, 18.05], [1557.76, 0.22, 1.23, 16.05]], "highest_potential_energy": {"eV": 32.88, "as_percent_of_the_kick": 77, "fs": 171.9, "the_struck_atom's_distance_from_its_site_Å": 2.55}, "most_kinetic_energy_of_another_atom": {"element": "Se", "eV": 22.69, "fs": 37.4}, "closest_approaches_Å": {"Se–Se": 1.65, "Se–W": 1.84, "W–W": 2.27}, "error_of_the_PAW_files_for_two_free_atoms_that_close_as_percent_of_the_kick": {"Se–Se": 0.6, "Se–W": -0.1, "W–W": 0.2}}, "what_it_leaves_in_r²SCAN": {"kick_eV": 42.8, "the_struck_atom_ends": "on its own site, 0.0 Å from its start", "empty_sites": [{"element": "W", "from_the_struck_atom's_site_Å": 8.25}], "atoms_out_of_place": 1, "those_atoms": [{"atom": "another W (number 48)", "moved_Å": 2.5, "nearest_site": "Se", "from_that_site_Å": 2.08, "from_the_nearest_empty_site_or_its_periodic_image_Å": 2.5, "neighbours_Å": [["Se", 2.33], ["Se", 2.33], ["Se", 2.33], ["Se", 2.47]]}], "atoms_that_took_a_like_atom's_site": 0, "stored_energy_eV": 8.15, "stored_as_percent_of_the_kick": 19}, "energies_by_method": {"about": "Single points in VASP, without spin, on the r²SCAN structures from the kick of 42.8 eV, each less the perfect cell's energy in the same method. They show how far the methods agree on the energies behind the threshold, and aren't thresholds themselves.", "potential_energy_of_its_highest_frame": {"r²SCAN": {"eV": 32.88}, "PBEsol": {"eV": 30.56, "percent_over_r²SCAN": -7.1}, "RPBE": {"eV": 31.73, "percent_over_r²SCAN": -3.5}, "HSE06": {"eV": 33.43, "percent_over_r²SCAN": 1.7}, "with_other_settings": {"r²SCAN on four k-points": {"eV": 33.08, "percent_over_r²SCAN": 0.6}, "r²SCAN at 500 eV, with the PAW files W_sv_GW, Se_GW": {"eV": 32.75, "percent_over_r²SCAN": -0.4}}, "the_methods_agree_on_its_sign": true}, "energy_stored_in_the_relaxed_damage": {"r²SCAN": {"eV": 8.15}, "PBEsol": {"eV": 7.94, "percent_over_r²SCAN": -2.6}, "RPBE": {"eV": 8.1, "percent_over_r²SCAN": -0.6}, "HSE06": {"eV": 8.96, "percent_over_r²SCAN": 9.9}, "with_other_settings": {"r²SCAN on four k-points": {"eV": 8.13, "percent_over_r²SCAN": -0.3}, "r²SCAN at 500 eV, with the PAW files W_sv_GW, Se_GW": {"eV": 8.15, "percent_over_r²SCAN": -0.1}}, "the_methods_agree_on_its_sign": true}, "spin": "In r²SCAN, from parallel moments on the atoms around the damage, spin lowers its energy by 0.04 eV (1%), with a net moment of 0.0 μB."}, "projectiles_from_r²SCAN's_threshold_for_any_damage": {"about": "The least energy with which each could hand a free atom of this element 41.0 eV, in one head-on collision. These aren't a real ion's thresholds: it loses energy on its way in and pushes on several atoms at once, but in a compound can hand on more by way of another element's atom.", "ions_eV": {"H": 824.0, "He": 223.0, "B": 96.8, "F": 65.6, "Ar": 45.9, "As": 41.0, "Xe": 43.7}, "electron_keV": 819.0}, "structures": {"about": "Lengths are in Å, positions are Cartesian, and atoms are counted from 0.", "primitive_cell": {"symbols": ["W", "W", "Se", "Se", "Se", "Se"], "cell": [[3.3054, 0.0, 0.0], [-1.6527, 2.8625, 0.0], [0.0, 0.0, 13.1797]], "positions": [[0.0, 1.9084, 3.2949], [1.6527, 0.9542, 9.8848], [0.0, 1.9084, 8.2177], [1.6527, 0.9542, 4.962], [1.6527, 0.9542, 1.6278], [0.0, 1.9084, 11.5519]]}, "struck_atom_of_the_primitive_cell": 2, "supercell_in_primitive_vectors": [[3, 2, -1], [2, 3, 1], [5, 0, 0]], "struck_atom_of_the_supercell": {"number": 2, "starts_at": [0.0, 1.908, 8.22]}, "supercell_after_the_kick_of_42.8_eV": {"symbols": ["W", "W", "Se", "Se", "Se", "Se", "W", "W", "Se", "Se", "Se", "Se", "W", "W", "Se", "Se", "Se", "Se", "W", "W", "Se", "Se", "Se", "Se", "W", "W", "Se", "Se", "Se", "Se", "W", "W", "Se", "Se", "Se", "Se", "W", "W", "Se", "Se", "Se", "Se", "W", "W", "Se", "Se", "Se", "Se", "W", "W", "Se", "Se", "Se", "Se", "W", "W", "Se", "Se", "Se", "Se", "W", "W", "Se", "Se", "Se", "Se", "W", "W", "Se", "Se", "Se", "Se", "W", "W", "Se", "Se", "Se", "Se", "W", "W", "Se", "Se", "Se", "Se", "W", "W", "Se", "Se", "Se", "Se", "W", "W", "Se", "Se", "Se", "Se", "W", "W", "Se", "Se", "Se", "Se", "W", "W", "Se", "Se", "Se", "Se", "W", "W", "Se", "Se", "Se", "Se", "W", "W", "Se", "Se", "Se", "Se", "W", "W", "Se", "Se", "Se", "Se", "W", "W", "Se", "Se", "Se", "Se", "W", "W", "Se", "Se", "Se", "Se", "W", "W", "Se", "Se", "Se", "Se", "W", "W", "Se", "Se", "Se", "Se"], "cell": [[6.6108, 5.7251, -13.1797], [1.6527, 8.5876, 13.1797], [16.5269, 0.0, 0.0]], "positions": [[0.0, 1.9, 3.27], [1.65, 0.96, 9.89], [0.0, 1.91, 8.22], [1.66, 0.95, 4.93], [1.65, 0.95, 1.59], [0.0, 1.91, 11.56], [3.3, 1.89, 3.26], [4.95, 0.96, 9.89], [3.3, 1.91, 8.23], [4.96, 0.94, 4.92], [4.96, 0.95, 1.59], [3.3, 1.91, 11.56], [1.65, 4.76, 3.28], [3.3, 3.81, 9.89], [1.65, 4.77, 8.22], [3.28, 3.77, 4.94], [3.3, 3.81, 1.6], [1.64, 4.77, 11.56], [6.61, 1.89, 3.26], [8.26, 0.95, 9.89], [6.61, 1.91, 8.23], [8.26, 0.94, 4.93], [8.26, 0.95, 1.59], [6.61, 1.91, 11.55], [4.94, 4.7, 3.27], [6.61, 3.82, 9.89], [4.95, 4.76, 8.23], [6.61, 3.78, 4.94], [6.62, 3.82, 1.61], [4.95, 4.77, 11.56], [3.23, 7.64, 3.27], [4.92, 6.66, 9.89], [3.29, 7.64, 8.23], [4.69, 6.52, 5.1], [5.03, 6.71, 1.78], [3.3, 7.63, 11.56], [9.92, 1.89, 3.26], [11.57, 0.96, 9.89], [9.92, 1.91, 8.22], [11.57, 0.95, 4.93], [11.57, 0.95, 1.59], [9.92, 1.91, 11.55], [8.29, 4.7, 3.27], [9.92, 3.81, 9.89], [8.27, 4.76, 8.23], [9.95, 3.76, 4.95], [9.92, 3.81, 1.6], [8.27, 4.77, 11.56], [6.62, 7.63, 5.79], [8.3, 6.66, 9.89], [6.61, 7.64, 8.26], [8.55, 6.51, 5.14], [8.18, 6.72, 1.81], [6.61, 7.64, 11.52], [4.92, 10.55, 3.28], [6.61, 9.59, 9.89], [4.95, 10.51, 8.23], [6.61, 9.88, 5.15], [6.61, 9.44, 1.81], [4.95, 10.51, 11.56], [13.22, 1.9, 3.27], [14.87, 0.96, 9.89], [13.22, 1.91, 8.22], [14.88, 0.96, 4.94], [14.87, 0.95, 1.61], [13.22, 1.91, 11.56], [11.58, 4.76, 3.28], [13.22, 3.82, 9.89], [11.57, 4.77, 8.22], [13.23, 3.81, 4.93], [13.22, 3.81, 1.61], [11.57, 4.77, 11.55], [9.98, 7.64, 3.28], [11.57, 6.68, 9.89], [9.93, 7.64, 8.23], [11.63, 6.67, 4.95], [11.57, 6.67, 1.61], [9.92, 7.63, 11.56], [8.3, 10.55, 3.28], [9.91, 9.54, 9.9], [8.27, 10.51, 8.23], [9.94, 9.55, 4.95], [9.9, 9.53, 1.62], [8.26, 10.51, 11.56], [6.61, 13.36, 3.28], [8.26, 12.41, 9.89], [6.61, 13.37, 8.23], [8.29, 12.45, 4.95], [8.26, 12.4, 1.61], [6.61, 13.37, 11.56], [14.87, 4.77, 3.27], [16.52, 3.82, 9.89], [14.87, 4.77, 8.22], [16.52, 3.81, 4.93], [16.53, 3.81, 1.61], [14.88, 4.77, 11.56], [13.23, 7.63, 3.26], [14.87, 6.68, 9.89], [13.23, 7.63, 8.22], [14.88, 6.68, 4.93], [14.87, 6.67, 1.59], [13.22, 7.64, 11.55], [11.58, 10.5, 3.27], [13.22, 9.54, 9.89], [11.57, 10.5, 8.23], [13.23, 9.54, 4.93], [13.22, 9.54, 1.59], [11.57, 10.5, 11.55], [9.92, 13.37, 3.26], [11.57, 12.41, 9.89], [9.92, 13.37, 8.23], [11.58, 12.41, 4.93], [11.57, 12.4, 1.59], [9.92, 13.37, 11.56], [16.52, 7.63, 3.26], [18.17, 6.68, 9.89], [16.52, 7.63, 8.22], [18.13, 6.67, 4.94], [18.17, 6.67, 1.6], [16.52, 7.64, 11.55], [14.87, 10.49, 3.26], [16.52, 9.54, 9.88], [14.87, 10.5, 8.22], [16.52, 9.54, 4.93], [16.53, 9.54, 1.59], [14.87, 10.5, 11.55], [13.22, 13.35, 3.26], [14.87, 12.41, 9.88], [13.22, 13.36, 8.22], [14.87, 12.4, 4.92], [14.87, 12.4, 1.59], [13.22, 13.36, 11.55], [18.17, 10.5, 3.26], [19.83, 9.54, 9.89], [18.18, 10.5, 8.22], [19.81, 9.55, 4.94], [19.85, 9.53, 1.62], [18.18, 10.5, 11.55], [16.53, 13.35, 3.26], [18.18, 12.41, 9.89], [16.52, 13.36, 8.22], [18.17, 12.4, 4.93], [18.18, 12.4, 1.59], [16.52, 13.36, 11.55], [19.83, 13.37, 3.26], [21.48, 12.41, 9.89], [19.83, 13.36, 8.22], [21.46, 12.45, 4.95], [21.49, 12.41, 1.6], [19.83, 13.36, 11.55]]}}, "run_times": ["r²SCAN+rVV10 relaxation of the crystal's own cell in VASP (6 atoms): 767 s on 16 vCPUs (AMD EPYC).", "r²SCAN relaxation in VASP (150 atoms): 704 s on 32 vCPUs (AMD EPYC).", "a leg of a r²SCAN trajectory in VASP, 12 runs (150 atoms): 675 to 7,324 s each on 32 vCPUs (AMD EPYC, Intel Xeon).", "r²SCAN relaxation after a trajectory, in VASP (150 atoms): 549 s on 32 vCPUs (AMD EPYC).", "single points in VASP (r²SCAN, PBEsol, RPBE), 3 runs (150 atoms): 282 to 455 s each on 32 vCPUs (AMD EPYC).", "single point in VASP (r²SCAN), 7 runs (150 atoms): 445 to 1,522 s each on 32 vCPUs (AMD EPYC, Intel Xeon).", "single points in VASP (r²SCAN, HSE06), 3 runs (150 atoms): 3,413 to 4,152 s each on 32 vCPUs (AMD EPYC, Intel Xeon).", "r²SCAN single point in VASP, with Bader's charges by critic2 (150 atoms): 245 s on 32 vCPUs (AMD EPYC)."]}